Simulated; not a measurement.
{"formula": "Ba2In3Ga4Ge", "space_group": "P-4m2", "property": "Bader charges", "method": {"name": "r²SCAN, with Bader's analysis of the density", "program": "our DFT code", "known_error": "In our tests on over 100 crystals, our DFT code's and VASP's mean charges of an element differed by 0.01 e in the median, and by about 0.3 e at most, in perchlorates, where our DFT code's match a calculation with all the electrons."}, "notes": ["Sites are numbered by element in the order of the structure's list, and are given only where an element's atoms differ by 0.05 e or more.", "A Bader charge is not an oxidation state: in a salt it's usually smaller, and in an alloy it also counts how the atoms share the space.", "Our own script averages the atoms' charges, and gives any maximum of the density on a bond between two like atoms of a non-metal or metalloid to those atoms.", "Electrons between the atoms, as in an electride, count as an atom's unless the density has a maximum there."], "values": {"mean_charges_e": {"Ba": 1.26, "In": -0.21, "Ga": -0.33, "Ge": -0.56}, "charges_of_unlike_sites_e": {"In1": -0.12, "In2": -0.25}, "mean_basin_volumes_Å3": {"Ba": 27.9, "In": 26.8, "Ga": 23.4, "Ge": 26.3}}, "structure": {"cell": {"a": 4.816, "c": 11.041}, "sites": [["Ba", "2g", 0, 0.5, 0.2484], ["In", "1a", 0, 0, 0], ["In", "2g", 0, 0.5, 0.6291], ["Ga", "1c", 0.5, 0.5, 0.5], ["Ga", "1d", 0, 0, 0.5], ["Ga", "2g", 0, 0.5, 0.8761], ["Ge", "1b", 0.5, 0.5, 0]], "relaxed_in": "r²SCAN", "starting_structure": "a calculated one from the Alexandria database"}, "ground_state": {"method": "r²SCAN", "program": "our DFT code", "energy_above_hull_meV_per_atom": 55, "magnetic_order": "none"}, "run_times": {"this_property": ["Our DFT code, r²SCAN single point with Bader charges (10 atoms, 384 k-points): 34 s on 4 vCPUs (AMD EPYC)."]}}